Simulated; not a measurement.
{"formula": "Rb6Si10O23", "space_group": "Amm2", "property": "piezoelectric response", "method": {"name": "r²SCAN, from the Berry phases and stresses of strained cells, the Born charges and the vibrations at Γ, at 0 K", "program": "dft", "known_error": "In our tests of r²SCAN on three crystals like wurtzite, d₃₃ was 2 to 20% from the measured one, and a soft crystal's coefficients, or those whose electrons' and atoms' parts largely cancel, can be much further off."}, "notes": ["The coefficients are the independent ones of one domain, in Voigt's notation, with x along a and y in the plane of a and b. e is for a held strain, and d for a free crystal. Both change sign in the inverted crystal.", "The remaining notes are on the crystal's structure and ground state.", "The gap in r²SCAN is typically 20 to 30% too narrow, by our tests."], "values": {"largest_longitudinal_e_C_per_m2": 0.09, "largest_longitudinal_d_pC_per_N": 1.4, "largest_shear_d_pC_per_N": 3.1, "size_of_hydrostatic_d_pC_per_N": 0.8, "largest_longitudinal_g_mV_m_per_N": 22.5, "largest_thickness_coupling_k2_percent": 0.2, "largest_shear_thickness_coupling_k2_percent": 0.4, "largest_clamped_film_e31f_C_per_m2": 0.11, "largest_harvesting_figure_GPa": 0.2, "e_C_per_m2": {"e15": 0.09, "e24": -0.02, "e31": 0.08, "e32": -0.11, "e33": -0.09}, "d_pC_per_N": {"d15": 3.1, "d24": -0.8, "d31": 0.8, "d32": -0.8, "d33": -0.8}, "elastic_constants_GPa": {"C11": 99.5, "C12": -0.7, "C13": 5.4, "C22": 95.3, "C23": 34.8, "C33": 87.9, "C44": 23.0, "C55": 29.5, "C66": 26.0}}, "structure": {"cell": {"a": 8.06, "b": 16.308, "c": 9.344}, "sites": [["Rb", "2a", 0, 0, 0], ["Rb", "2b", 0.5, 0, 0.0076], ["Rb", "4d", 0, 0.1215, 0.6356], ["Rb", "4e", 0.5, 0.1189, 0.6487], ["Si", "4c", 0.1997, 0, 0.3559], ["Si", "8f", 0.1906, 0.1955, 0.9734], ["Si", "8f", 0.3119, 0.1731, 0.2745], ["O", "2a", 0, 0, 0.3256], ["O", "4c", 0.2481, 0, 0.5184], ["O", "4d", 0, 0.1872, 0.0346], ["O", "4e", 0.5, 0.1854, 0.3337], ["O", "8f", 0.1906, 0.2147, 0.3906], ["O", "8f", 0.2493, 0.1208, 0.881], ["O", "8f", 0.2705, 0.077, 0.2582], ["O", "8f", 0.2999, 0.2159, 0.1191]], "relaxed_in": "r²SCAN", "starting_structure": "a measured one from the Crystallography Open Database"}, "ground_state": {"method": "r²SCAN", "program": "dft", "energy_above_hull_meV_per_atom": 0, "magnetic_order": "none"}, "notes_on_the_results": {"notes": ["The longitudinal e is largest in size along c, at −0.09 C/m². Of that, −0.07 comes from the electrons with the atoms held, and −0.02 from the atoms' shifts.", "A plate's most nearly longitudinal thickness vibration has a coupling k² of up to 0.2%, with the plate's normal along c. Along it, the static permittivity with the cell held is 5.8, and the stiffness against stretching is 88 GPa. A shear thickness vibration's k² is up to 0.4%, with the normal along a. Its motion is along (x, y, z) = (0.00, 0.00, 1.00), with an e of 0.09 C/m² in size and a stiffness at zero field of 29.5 GPa. The static permittivity along that normal is 7.2.", "In a film that its substrate holds in the plane, the transverse coefficient e₃₁,f, which is the charge on its faces for a stretch in the plane, is up to 0.11 C/m² in size, with the film's normal along (x, y, z) = (0.87, 0.00, 0.50). With that normal, e₃₁,f is −0.11 C/m² for a stretch along (x, y, z) = (−0.50, 0.00, 0.87), against −0.07 for one across that. Of the −0.11, +0.08 comes from the electrons with the atoms held, and −0.19 from the atoms' shifts, to which the vibration at 989 cm⁻¹ (79% O and 21% Si, by kinetic energy) gives −0.20. The harvesting figure e₃₁,f²/ε is up to 0.20 GPa, with the normal along (x, y, z) = (0.86, 0.00, 0.51), where the film's relative permittivity is 6.9.", "In size, the largest longitudinal d is 1.4 pC/N, along (x, y, z) = (0.85, 0.00, 0.53). The largest voltage coefficient g of a plate with electrodes on its faces, which is d over the free crystal's permittivity, both along its normal, is 22.5 mV m/N, along (x, y, z) = (0.84, 0.00, 0.55). The largest shear coefficient of any cut is 3.1 pC/N in size, with the field along a, and the shear in a plane that contains the field. The hydrostatic coefficient, which is the polarisation that an equal pressure on all sides gives, is 0.8 pC/N in size. For a field along the polar axis, in whichever sense gives the larger result, the least of the three principal strain coefficients is −0.8 pC/N. That is no further from zero than its error of 0.8 pC/N, so its sign isn't settled."]}, "run_times": {"this_property": ["r²SCAN DFPT Γ-point phonons, permittivity and Born charges with their ground state (39 atoms, 16 k-points, further k-points of its own for the field's response): 7.1 min on 4 vCPUs (Intel Xeon Platinum 8124M).", "r²SCAN single point with Berry-phase polarisation (39 atoms, 3×3×3 k-mesh): 46 s on 4 vCPUs (Intel Xeon).", "r²SCAN single point with Berry-phase polarisation, 6 runs (39 atoms, 3×3×3 k-mesh): 8 to 33 s each on 16 vCPUs, summing to 2.1 min.", "Together these used 66 vCPU-minutes."]}}